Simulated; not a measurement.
{"formula": "Ca3RuO6", "space_group": "R-3", "property": "surface energy and work function", "of": {"face": "(1 0 -1 1)", "terminations": ["O, with Ca at 0.25 Å beneath it as cut", "CaO2, with Ru at 0.44 Å beneath it as cut"]}, "method": {"name": "r²SCAN on a slab", "program": "dft", "known_error": "In our r²SCAN tests on four faces of Fe and Ni, work functions were 0.25 to 1.0 eV too low, and Fe's mean surface energy matched measurement; other magnets' are untested."}, "notes": ["The slab was started in the crystal's magnetic order, and no other was tried at the face.", "The surface stress is rough: in our test on one face of a metal, it went from 0.8 to 1.9 N/m with the mesh and the thickness.", "The moments are sizes, for each element's outermost atoms, however deep those lie. Each is within a sphere whose radius is about 0.4 of its atom's shortest bond, so a change in that bond at the face changes the value by that alone.", "The cut breaks 14.3 Ca–O (2.30 to 2.41 Å) and 2.4 Ru–O (1.92 Å) bonds per nm², for the two new faces together.", "The slab's two sides differ, so its energy and stress are their means, and any pair of numbers is in the order of the terminations.", "The slab is bare and stoichiometric. A learned potential (PET-OMat) chose its cut and starting positions, from which r²SCAN relaxed it, with its middle held. A reconstruction may have been missed, and no other thickness was tried.", "The remaining notes are on the crystal's structure and ground state.", "Without a U, r²SCAN can turn an insulating oxide or halide with moments into a metal.", "r²SCAN can give a metal moments that are too large, or that the real one lacks, and can choose the wrong order."], "caution": "The crystal's structure or ground state is in some doubt; see the notes after the results.", "structure": {"cell": {"a": 9.33, "c": 10.862}, "sites": [["Ca", "18f", 0.0423, 0.2693, 0.2023], ["Ru", "3a", 0, 0, 0], ["Ru", "3b", 0, 0, 0.5], ["O", "18f", 0.0265, 0.1843, 0.4032], ["O", "18f", 0.027, 0.1791, 0.8964]], "relaxed_in": "r²SCAN", "starting_structure": "a calculated one from the Open Quantum Materials Database", "slab": {"atoms": 40, "thickness_A": 13.0, "surface_cell": {"a": 6.49, "b": 6.49, "gamma": 91.9}}}, "values": {"mean_surface_energy_J_per_m2": 0.97, "work_function_eV": [4.8, 3.83], "mean_tensile_surface_stress_averaged_over_directions_N_per_m": -0.5, "outer_atoms_move_out_from_slab_middle_A": [{"O": -0.13}, {"O": {"least": -0.41, "greatest": 0.5}, "Ca": -0.2}], "moment_within_spheres_of_topmost_atoms_μB": [{"Ru": 0.59}, {"Ru": 0.88}], "their_moment_within_spheres_in_the_crystal_μB": [{"Ru": 1.17}, {"Ru": 1.05}]}, "ground_state": {"method": "r²SCAN", "program": "dft", "energy_above_hull_meV_per_atom": 10, "magnetic_order": "ferromagnetic"}, "notes_on_the_results": {"notes": ["Another cut of this face gives 0.99 J/m², as the mean of its two sides.", "The remaining notes are on the crystal's structure and ground state.", "The Ru ions lie on a symmetry axis and, by a rough count from the net moment, may have their d level partly filled. Uniform strains that split it led to no clearly lower state, but no run started from a Jahn–Teller distortion that alternates from ion to ion. So r²SCAN could have missed a gap that needs such a distortion, or an order of the orbitals or charges.", "The ground state leaves out spin–orbit coupling, which is strong on Ru, and can change or remove the moments, and with them the order and any gap."]}, "run_times": {"this_property": ["The learned potential PET-OMat, first guess at the structure, which DFT may not use (20 atoms): 12 s on 4 vCPUs (AMD EPYC).", "The learned potential PET-OMat, screening and relaxations of candidate slabs, 4 runs: from 52 s (at most 96 atoms, 1 face) to 6.0 min (at most 96 atoms, 12 faces) on 16 vCPUs, summing to 14 min.", "r²SCAN relaxation in a fixed cell, 4 runs (spin-polarised, cell with vacuum): from 3.8 min (40 atoms, 36 k-points, 6 steps) to 12 min (120 atoms, 12 k-points, 11 steps) on 16 vCPUs (AMD EPYC), summing to 28 min.", "r²SCAN single point, 7 runs (spin-polarised): from 93 s (20 atoms, 864 k-points) to 9.8 min (120 atoms, 27 k-points, cell with vacuum) on 16 vCPUs (AMD EPYC), summing to 38 min.", "Together these used 21 vCPU-hours.", "These runs were for 4 cuts of its faces together."]}}